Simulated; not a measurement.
{"step": "CH2CN* → CHCN* + H*", "face": "CoSi₂(111)", "about": "Part of a network of reactions for the thermal atomic layer deposition of CoSi2 on itself. The slab was cut from the crystal at rev-vdW-DF2's lattice (a = 5.349 Å), and is 10.7 Å thick, with its lowest 50% of atoms held and Si outermost. In rev-vdW-DF2 it had the lowest surface energy of 18 endings of 9 low-index faces that aren't polar, each in its smallest cell, at chemical potentials midway between those of the film's equilibria with its two neighbouring solids. In rev-vdW-DF2's tests of this slab with Cl, CO and an adatom, a finer k-mesh than the energies' moved an energy of adsorption by up to 0.02 eV (1.6%), a wider cell (where the site was the same) by 0.01 eV (1.2%), and more held layers by 0.09 eV (7.5%), where the percentages are of those energies' mean size.", "method": "Plane-wave PAW DFT in our DFT code. rev-vdW-DF2 made the structures and vibrations, from starts that learned potentials proposed, and r²SCAN+rVV10, optB88-vdW and RPBE are single points on those structures. optB88-vdW is close kin to rev-vdW-DF2, so their agreement shows little, and RPBE has no dispersion, so it binds large fragments too weakly. A star marks what is adsorbed. Each fragment is alone in its cell on a clean face, where a film that grows is crowded and rough. Energies are electronic, with no zero-point energy unless they say so. The slab is Co36Si72, with its lowest 54 atoms held, in a cell of 1.12 nm² by 27.5 Å, with a dipole correction. Its k-mesh is 2×2 shifted for structures and 3×3 shifted for energies, which are extrapolated from a Gaussian smearing of 0.2 eV. Each energy had a search for lower electronic states. rev-vdW-DF2's also tested for a magnet, and the other methods have spin only where it found one. Wavenumbers are with the slab held still, so by the reduced mass the stretch of a bond to one of its atoms is too low, by up to about half where that atom is much the lighter. Reactants and products are each at their lowest found, and apart, from runs that aren't among those timed here. Atoms count as bonded within 1.22 times the sum of their covalent radii plus 0.1 Å, and hollows of different stacking aren't told apart.", "search": "The learned potential PET-MAD began 18 scans and 40 guesses with the bonds half made, and refined the lowest, which it also tried at 24 other places. Another learned potential climbed from 32 copies of the lowest tops. DFT tried 3 of the lowest paths, and a lower one may exist. Moves between sites and conformers are taken to be faster than the step. One calculator jumped between all these structures, which is the likely cause of any warning on its trajectory's energy.", "known_errors": ["Against 15 barriers of small molecules on Ru, Rh, Ir and NiAl, derived from measurements (three are those of functionals that match molecular beams, one of them RPBE), the mean absolute error was 0.41 eV (46% of the mean size) in rev-vdW-DF2, 0.50 (55%) in r²SCAN+rVV10, 0.35 (39%) in optB88-vdW and 0.16 (18%) in RPBE. On average rev-vdW-DF2 put the 7 from the gas 0.56 eV (77%) too low, the 5 splittings on the surface 0.29 eV (31%) too low and the 3 recombinations 0.28 eV (22%) too high. In rev-vdW-DF2, 29 differences between them of over 0.2 eV (0.87 on average) were 58% off, and 86% had the right sign. So rev-vdW-DF2 missed our pass mark (0.2 eV and 25%, with differences under 50% off and 85% right in sign). RPBE met it. Trends between faces are barely tested. No measured case had a halogen, a precursor or a large ligand, or was on Mo or a silicide.", "A random 162 steps were searched again on PET-MAD alone, about three times as hard and from another seed. In rev-vdW-DF2 its top was over 0.1 eV lower (about 14% of a typical barrier) in 24, and that much higher in 11. Only 10 of the lower ones were converged saddles that lead to the products, and those were at most 0.5 eV lower.", "As a test of the program alone, VASP made r²SCAN+rVV10 single points on the same structures for 1099 steps of smaller fragments without spin. Its barriers differed from our DFT code's by a mean 0.004 eV (0.6% of their mean size), and by at most 0.03."], "outcome": "The top is a saddle that was converged on DFT's forces, with a negative curvature along its mode. DFT relaxations from its two sides gave the structures before and after it. Those could stop at 0.05 eV/Å, so either may be a shelf and no true minimum.", "top_above_the_reactants_eV": {"rev-vdW-DF2": 1.02, "r²SCAN+rVV10": 1.15, "optB88-vdW": 0.98, "RPBE": 0.88, "range": "0.27 eV, 27% of their mean size (0.17 eV without RPBE)"}, "reaction_energy_eV": {"rev-vdW-DF2": 0.15, "r²SCAN+rVV10": 0.08, "optB88-vdW": 0.17, "RPBE": 0.15, "range": "0.09 eV, 65% of their mean size (0.09 eV without RPBE)", "signs": "agree"}, "rates": {"about": "By transition-state theory, at kT/h over the highest in free energy of the top and the two sides, with no tunnelling, diffusion or count of equivalent paths. Where two fragments meet, a constant is per site, and is to be multiplied by both coverages. The adsorbate's atoms vibrate harmonically on a rigid slab, with imaginary modes and those under 50 cm⁻¹ raised to that, which understates the entropy of what is loosely bound.", "°C": [200, 300, 400], "forward": {"rev-vdW-DF2_zero_point_change_to_the_top_eV": -0.14, "rev-vdW-DF2_prefactor_over_the_top_at_300_°C_per_s": "7.5e+13", "log10_rate_constant_per_s": {"rev-vdW-DF2": [4.5, 6.2, 7.4], "r²SCAN+rVV10": [3.0, 5.0, 6.4], "optB88-vdW": [4.9, 6.5, 7.7], "RPBE": [5.9, 7.4, 8.4], "range": [2.9, 2.4, 2.0], "range_without_RPBE": [1.9, 1.5, 1.3]}}, "backward": {"rev-vdW-DF2_zero_point_change_to_the_top_eV": -0.02, "rev-vdW-DF2_prefactor_over_the_top_at_300_°C_per_s": "5.8e+13", "log10_rate_constant_per_s": {"rev-vdW-DF2": [4.7, 6.4, 7.5], "r²SCAN+rVV10": [2.5, 4.5, 5.9], "optB88-vdW": [5.3, 6.8, 7.9], "RPBE": [6.2, 7.6, 8.6], "range": [3.7, 3.1, 2.7], "range_without_RPBE": [2.8, 2.3, 2.0]}}}, "in_rev-vdW-DF2": {"apart": {"CH2CN*": "C to 1 Si; C to 1 Co and 1 Si; N to 1 Co and 1 Si", "CHCN*": "C to 1 Co and 1 Si (×2); N to 1 Si", "H*": "H to 1 Co and 1 Si"}, "along_the_path": {"before": {"eV_against_the_top_on_the_structures_mesh": -0.81, "parting_C1–H3_Å": 1.1, "bonded": "C to 1 Si; N to 1 Si"}, "top": {"eV_against_the_top_on_the_structures_mesh": 0.0, "parting_C1–H3_Å": 1.59, "bonded": "C to 1 Co and 1 Si; H to 1 Co"}, "after": {"eV_against_the_top_on_the_structures_mesh": -0.16, "parting_C1–H3_Å": 2.21, "bonded": "C to 1 Co and 1 Si; H to 1 Co and 1 Si"}}, "at_the_top": {"bonds_to_the_slab_Å": {"C1–Si(s)": [1.88], "C1–Co(s)": [2.15], "H3–Co(s)": [1.55]}, "own_bonds_Å": {"C1–H2": 1.1, "C1–C4": 1.42, "C4–N5": 1.17}, "bader_charge_e": -0.96, "bader_charges_e": {"C1": -0.68, "H2": 0.09, "H3": -0.08, "C4": 0.84, "N5": -1.13}, "work_function_eV": {"clean": 5.15, "with_it": 5.5}, "d_band_centre_of_the_bonded_atoms_when_clean_eV": -1.26, "largest_move_of_a_slab_atom_Å": 0.27, "wavenumbers_cm-1": "829i 62 80 179 288 402 410 578 628 951 1002 1175 1734 2192 2990", "structure_Å": "C1 0.00 0.00 1.45; H2 0.50 0.79 2.02; H3 -1.10 1.08 1.03; C4 -0.68 -0.95 2.26; N5 -1.25 -1.77 2.86; Co(s) -0.95 0.51 -0.41; Si(s) 1.06 -0.66 0.04"}}, "run_times": ["a search for a fragment's poses with the learned potential PET-MAD (113 atoms): 724 s on 16 vCPUs (AMD EPYC).", "a search for a step's saddles with the learned potential PET-MAD (113 atoms): 1,469 s on 16 vCPUs (AMD EPYC).", "rev-vdW-DF2 search for a saddle and its ends in our DFT code, with the learned potential PET-MAD choosing the steps (113 atoms): 983 s on 16 vCPUs (AMD EPYC).", "rev-vdW-DF2 relaxation of a slab in our DFT code (108 atoms): 32 s on 16 vCPUs (AMD EPYC).", "rev-vdW-DF2 single point on a slab in our DFT code, with a search for lower electronic states, 3 runs (108 to 113 atoms): 19 to 260 s each on 16 vCPUs (AMD EPYC).", "r²SCAN+rVV10 single point on a slab in our DFT code, with a search for lower electronic states, 2 runs (108 to 113 atoms): 115 to 519 s each on 16 vCPUs (AMD EPYC, Intel Xeon).", "optB88-vdW single point on a slab in our DFT code, with a search for lower electronic states, 2 runs (108 to 113 atoms): 45 to 77 s each on 16 vCPUs (AMD EPYC).", "RPBE single point on a slab in our DFT code, with a search for lower electronic states, 2 runs (108 to 113 atoms): 34 to 63 s each on 16 vCPUs (AMD EPYC).", "searches for saddles and their ends with a learned potential, and not DFT (113 atoms): 9 s on one shared H100.", "rev-vdW-DF2 force constants of an adsorbate by finite differences in our DFT code (113 atoms): 470 s on 16 vCPUs (AMD EPYC)."]}